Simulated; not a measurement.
{"material": "amorphous As₇S₇₃Te₂₀", "nominal_atomic_percent": {"As": 7.0, "S": 73.0, "Te": 20.0}, "how_its_cells_were_made": "A learned potential (a NEP) cooled 6 melts of about 100 atoms (starting temperature 1200 K) at 0.7 K/ps, under 0.3 GPa, and another, PET-MAD, annealed them. VASP, in r²SCAN+rVV10 without spin, then relaxed each glass's atoms and volume at 0 K. The melts were cooled under a load, which was chosen to bring six trial glasses near their measured densities. So fast a quench leaves more disorder than a real glass has, and the composition may really crystallise or unmix.", "cell": "Number 3 of 5. One cell's values scatter about the glass's.", "atoms_in_the_cell": {"As": 8, "S": 74, "Te": 20}, "structure": {"method": "A learned potential's quench, last relaxed in r²SCAN+rVV10 by our DFT code.", "cubic_cell_side_angstrom": 14.229, "positions_angstrom": {"As": [[12.77, 6.93, 11.82], [5.13, 6.62, 2.24], [2.89, 5.5, 10.12], [1.4, 1.35, 0.32], [7.63, 13.28, 1.0], [3.9, 3.79, 7.11], [13.4, 13.3, 11.0], [0.11, 12.12, 5.24]], "S": [[11.91, 10.34, 8.95], [5.3, 4.86, 0.59], [0.12, 7.1, 4.39], [4.21, 11.98, 7.36], [10.02, 5.53, 12.46], [8.93, 1.25, 3.08], [5.28, 3.06, 8.82], [12.77, 1.09, 11.91], [13.56, 1.5, 1.09], [12.44, 14.17, 6.98], [10.39, 8.06, 0.18], [7.6, 7.07, 4.97], [8.06, 11.19, 0.27], [14.08, 5.89, 13.42], [3.36, 13.85, 3.24], [1.51, 6.65, 5.86], [12.68, 1.13, 8.64], [13.07, 8.65, 8.75], [11.27, 7.24, 5.89], [6.0, 12.1, 2.17], [2.63, 13.21, 6.99], [6.78, 5.26, 13.54], [9.49, 2.57, 0.11], [11.02, 0.9, 5.8], [12.78, 11.95, 12.76], [5.38, 4.66, 5.62], [0.63, 1.94, 4.53], [3.51, 13.16, 14.03], [2.44, 12.12, 2.7], [6.56, 8.49, 11.1], [11.74, 2.8, 5.54], [10.37, 2.13, 1.88], [8.8, 5.67, 4.11], [7.18, 10.73, 6.01], [12.98, 2.49, 3.91], [12.63, 6.08, 4.82], [0.58, 5.61, 9.5], [4.71, 0.61, 14.05], [3.98, 5.82, 8.16], [9.09, 13.45, 2.77], [11.35, 7.53, 1.96], [2.44, 3.3, 1.0], [11.14, 11.03, 5.12], [6.99, 7.71, 1.43], [12.98, 10.35, 5.68], [7.31, 11.77, 10.8], [3.43, 7.85, 1.63], [9.59, 4.51, 7.61], [13.23, 13.78, 1.8], [12.63, 9.08, 2.31], [6.27, 13.08, 11.88], [1.25, 8.7, 13.49], [5.37, 13.31, 3.69], [8.63, 4.21, 9.37], [3.0, 10.89, 11.29], [10.25, 9.65, 9.93], [4.38, 8.56, 6.7], [1.37, 13.81, 11.6], [0.39, 1.87, 8.55], [4.51, 1.18, 5.97], [9.51, 0.42, 10.01], [1.79, 3.67, 4.22], [11.89, 8.63, 13.1], [1.85, 10.95, 4.33], [0.9, 12.17, 7.4], [8.65, 9.72, 8.51], [7.67, 4.39, 2.96], [1.29, 4.32, 2.35], [10.47, 13.58, 11.4], [13.25, 4.01, 13.37], [9.04, 13.43, 8.31], [3.42, 7.58, 10.6], [8.08, 8.63, 12.4], [2.75, 12.72, 10.49]], "Te": [[6.07, 2.54, 4.61], [6.95, 1.26, 11.06], [3.46, 7.67, 13.19], [0.27, 8.78, 11.19], [7.57, 7.67, 9.01], [0.56, 2.46, 12.16], [8.17, 0.93, 6.89], [8.94, 4.97, 0.5], [7.31, 9.04, 3.46], [5.64, 0.75, 8.2], [0.09, 12.19, 0.34], [4.39, 1.96, 12.04], [11.19, 6.47, 8.15], [2.01, 8.69, 7.09], [4.99, 10.54, 5.36], [9.18, 10.97, 12.28], [0.43, 4.13, 7.63], [4.45, 11.02, 13.32], [10.31, 3.63, 11.07], [11.35, 11.07, 2.67]]}}, "density": {"method": "The volume that VASP's r²SCAN+rVV10 gave after the learned potential's quench.", "known_error": "It was about 4% under the measured density in 32 chalcogenide glasses and films.", "g_per_cm3": 3.18}, "thermal_conductivity": {"method": "Calculated by the harmonic theory of Allen and Feldman, in r²SCAN+rVV10 without spin, by our plane-wave PAW DFT code. That relaxed the cell's atoms again at its volume, to 0.003 eV/Å, and found its force constants by perturbation theory, at 300 eV and Γ. They were interpolated to 4×4×4 wavevectors, with the long-ranged forces of the Born charges. A mode's diffusivity sums its couplings to the others by the heat flux, and we gave that sum's delta function a Gaussian's standard deviation of 0.49 meV, which is four spacings of the lower half of the modes. The modes have Bose–Einstein statistics, and the structure is frozen at every temperature. Anharmonicity, the long free paths of sound waves, any electrons' heat and a film's interfaces are left out.", "known_error": "It usually reads low, and it failed its check on changes. For about 35 chalcogenide glasses and films at room temperature, it gave a median of about 0.75 of the measured value, and 0.6 to 1.15 for eight in ten. Most bulk selenides read about 0.7, as did Ge₂Sb₂Te₅, the best-measured film, while one laboratory's films and two Te-rich glasses mostly read high. It followed the changes among bulk Ge–Ga–Se glasses, but among like tellurides it did worse than assuming none. Other temperatures are unchecked, and many such glasses soften or crystallise below 600 K.", "at_300_k_w_per_m_k": 0.15, "along_x_y_and_z_at_300_k_w_per_m_k": [0.156, 0.143, 0.151], "by_temperature_w_per_m_k": {"100 K": 0.135, "150 K": 0.143, "200 K": 0.147, "250 K": 0.149, "300 K": 0.15, "400 K": 0.151, "500 K": 0.152, "600 K": 0.152}}, "dielectric_response": {"method": "Perturbation theory in r²SCAN+rVV10 by our DFT code, on one shifted k-point, with the ions' part from the harmonic modes at Γ. One soft mode can dominate that part in a cell.", "known_error": "These weren't checked against measurements, and defect levels in a quenched cell's gap can inflate them. In 99 chalcogenide cells the electronic constant was a median 6% above that of a method in VASP, and the static one 9%. In this cell, the program warned that the k-points may be too few for this response.", "electronic_dielectric_constant": 7.91, "static_dielectric_constant": 14.8, "mean_born_charges_e": {"As": 1.9, "S": -0.57, "Te": 1.36}}, "notes_on_the_results": {"remarks": ["One melt gave no relaxation. The relaxation stalled."]}, "run_times": ["r²SCAN+rVV10 relaxation, perturbation theory with a field and Allen–Feldman sums in our DFT code (102 atoms): 693 s on 16 vCPUs (AMD EPYC)."]}